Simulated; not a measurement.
{"formula": "NiCrO4", "space_group": "Cmcm", "property": "surface energy and band edges", "of": {"face": "(0 1 0)", "termination": "2 O, with Cr at 0.93 Å beneath it as cut"}, "method": {"name": "r²SCAN+U (U = 2.4 eV on Ni and 1 eV on Cr) on a slab, with HSE06 for the band edges that are marked so", "program": "dft", "known_error": "Magnets with a gap are untested, and on ten faces of other crystals ionisation energies were on average 0.8 eV too low in r²SCAN and 0.4 eV off in HSE06, and up to 1.7 and 1.1 too low. No slab in those tests had a U."}, "notes": ["The slab was started in the crystal's magnetic order, and no other was tried at the face.", "The band edges are the crystal's own, and leave out the face's states in the gap.", "The moments are sizes, for each element's outermost atoms, however deep those lie. Each is within a sphere whose radius is about 0.4 of its atom's shortest bond, so a change in that bond at the face changes the value by that alone.", "The cut isn't flat, but goes round some atoms.", "The cut breaks 11.9 Ni–O (2.02 Å) bonds per nm², for the two new faces together.", "With a U, the d or f electrons at a face may have several states, and no other was sought.", "The slab is bare and stoichiometric. A learned potential (PET-OMat) chose its cut and starting positions, from which r²SCAN+U relaxed it, with its middle held. A reconstruction may have been missed.", "The remaining notes are on the crystal's structure and ground state.", "In our tests on oxides of divalent Mn or Ni, the gap in r²SCAN with a U was mostly too narrow, by up to 1.8 eV.", "r²SCAN+U can choose the wrong magnetic order, or give one to a crystal that really has none."], "structure": {"cell": {"a": 5.466, "b": 8.211, "c": 6.175}, "sites": [["Ni", "4a", 0, 0, 0], ["Cr", "4c", 0, 0.3576, 0.25], ["O", "8f", 0, 0.2438, 0.0381], ["O", "8g", 0.2541, 0.4745, 0.25]], "relaxed_in": "r²SCAN+U (U = 2.4 eV on Ni and 1 eV on Cr)", "starting_structure": "a measured one from the Crystallography Open Database", "slab": {"atoms": 72, "thickness_A": 24.6, "surface_cell": {"a": 5.47, "b": 6.17, "gamma": 90.0}}}, "values": {"surface_energy_J_per_m2": 0.73, "ionisation_energy_eV": 8.83, "electron_affinity_eV": 6.63, "ionisation_energy_hse06_eV": 9.43, "electron_affinity_hse06_eV": 6.28, "gap_at_face_eV": 1.78, "filled_surface_states_above_valence_top_eV": 0.41, "tensile_surface_stress_averaged_over_directions_N_per_m": 1.3, "outer_atoms_move_out_from_slab_middle_A": {"O": -0.02}, "moment_within_spheres_of_topmost_atoms_μB": {"Ni": 1.66}, "their_moment_within_spheres_in_the_crystal_μB": {"Ni": 1.67}}, "ground_state": {"method": "r²SCAN+U", "program": "dft", "energy_above_hull_meV_per_atom": 0, "magnetic_order": "antiferromagnetic"}, "run_times": {"this_property": ["The learned potential PET-OMat, first guess at the structure, which DFT may not use (24 atoms): 8 s on 4 vCPUs (Intel Xeon).", "The learned potential PET-OMat, screening and relaxations of candidate slabs, 4 runs: from 95 s (at most 96 atoms, 1 face) to 8.4 min (at most 96 atoms, 8 faces) on 16 vCPUs, summing to 19 min.", "r²SCAN+U relaxation in a fixed cell, 6 runs (spin-polarised, cell with vacuum): from 43 s (48 atoms, 9 k-points, 4 steps) to 3.6 min (120 atoms, 6 k-points, 4 steps) on 16 vCPUs (AMD EPYC), summing to 11 min.", "r²SCAN+U single point, 9 runs (spin-polarised): from 14 s (24 atoms, 72 k-points) to 3.1 min (120 atoms, 8 k-points, cell with vacuum) on 16 vCPUs (AMD EPYC), summing to 14 min.", "r²SCAN+U single point, 3 runs (spin-polarised): from 31 s (24 atoms, 40 k-points) to 84 s (48 atoms, 6 k-points, cell with vacuum) on 4 vCPUs (AMD EPYC), summing to 2.5 min.", "r²SCAN+U single point with band energies, 3 runs (spin-polarised, cell with vacuum): from 4.4 min (120 atoms, 12 k-points, bands at 14 k-points) to 7.5 min (120 atoms, 8 k-points, bands at 18 k-points) on 16 vCPUs (AMD EPYC), summing to 17 min.", "r²SCAN+U single point with band energies (24 atoms, 36 k-points, bands at 1 k-point, spin-polarised): 24 s on 4 vCPUs (AMD EPYC).", "HSE06 single point with band energies (24 atoms, 36 k-points, bands at 3 k-points, spin-polarised): 86 s on 16 vCPUs (AMD EPYC).", "HSE06 single point, 2 runs (72 atoms, spin-polarised, cell with vacuum): 85 min (4 k-points) and 95 min (6 k-points) on 32 vCPUs (AMD EPYC).", "HSE06 single point (48 atoms, 6 k-points, spin-polarised, cell with vacuum): 42 min on 16 vCPUs (AMD EPYC).", "Together these used 124 vCPU-hours.", "These runs were for 3 cuts of its faces together."]}}